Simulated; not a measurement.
{"property": "adsorption energy", "adsorbate": "HNMe2", "adsorbate_name": "dimethylamine", "adsorbate_formula": "C2H7N", "surface": "Mo(110), with half a layer of O in threefold hollows (2×1)", "series": ["Adsorption of ammonia and the methylamines on Mo(110), with half a layer of O in threefold hollows (2×1), changing the number of methyl groups", "Adsorption of HNMe2 on metals with adsorbed O, changing the metal, with its usual cover of O", "Adsorption of HNMe2 on the metals, nitrides and oxides that meet in selective deposition, changing the surface"], "definition": "The energy of the slab with one adsorbate, less those of the relaxed clean slab and the free adsorbate, so that a negative one means binding. It has no zero-point, thermal or spin–orbit term.", "method": "Plane-wave PAW DFT, with a dipole correction and Gaussian smearing of 0.2 eV, extrapolated to none. r²SCAN+rVV10 relaxed the slabs at a cutoff of 570 eV with a Γ-centred 3×3 mesh. rev-vdW-DF2 and vdW-DF2 each relaxed the lowest structure and its references again, with no search of its own (so a looser form may be lower in it) and with the slab scaled to its own lattice, at 510 eV (570 for vdW-DF2). The free adsorbate is in a box, at Γ with 0.01 eV of smearing, relaxed from a conformer that the learned potential OrbMol chose. The DFT code's cutoffs are the middle of a smooth edge, and its single points have its search for lower electronic states. The slab's runs have no spin.", "slab": "The slab was cut from the bulk crystal, with 4 atomic layers. The lowest 2 are held at the bulk's places. Its cell has 64 Mo and 8 O, and one adsorbate on one side, which is 0.89 per nm².", "search": "The learned potential PET-MAD with D3 and another learned potential proposed poses from 240 starts and 48 further moves. DFT took a few steps in 10 trials, and went on to relax 4. The search was for the whole molecule, and didn't look for its reactions, whose products may lie much lower. Starts were put in contact, so a barrier may lie between the gas and a structure here.", "known_errors": "This sort of face wasn't checked against measurements. On others r²SCAN+rVV10 mostly bound small adsorbates too strongly, with mean errors of 23% for atoms, radicals and CO on bare metals, 31% for other molecules there and 41% on bare conducting compounds. Against the RPA on its own structures, on Cu, Ru, Mo and TiN, r²SCAN+rVV10 bound molecules more strongly by 0.42 eV on average (44%, in 38 cases), and atoms and radicals by 0.45 eV (12%, in 17). rev-vdW-DF2 did so by 21% and 13%. In 70 random cases, two searches that were at least as thorough as this one differed by over 0.05 eV in five (by up to 1.2 eV, or about 50%), and in a sixth only one of them found a minimum with the molecule whole. So a lower structure is missed in a few per cent or more. In 25 cases, 1.3 to 2 times the area moved the energy by 0.02 eV on average (1%), and 0.19 at most. On ten metallic faces two more held layers moved CO's and O's energies by 0.06 eV on average (2%), and by 0.13 at most.", "notes": ["The pattern of O is borrowed from W(110)."], "adsorption_energy_eV": {"r²SCAN+rVV10": -1.42, "rev-vdW-DF2": -1.28, "vdW-DF2": -1.05}, "agreement": "The 3 functionals agree on the sign. They span 0.37 eV, or 26% of r²SCAN+rVV10's value.", "log10_of_the_desorption_rate_per_s": {"about": "Only an estimate, which takes the binding energy for the barrier. Its prefactor of 1e16 per second is assumed, and could be off by two or three powers of ten. Each 0.1 eV of error in the energy is about another, and r²SCAN+rVV10 mostly binds too strongly, so the true rate is probably higher, and may lie outside the range. A reaction may come first.", "150 °C": {"r²SCAN+rVV10": -1, "range_over_the_functionals": [-1, 3]}, "300 °C": {"r²SCAN+rVV10": 4, "range_over_the_functionals": [4, 7]}}, "in_r²SCAN+rVV10": {"geometry": {"about": "A bond here is a distance within 0.4 Å of the sum of two covalent radii, or 0.3 Å with H.", "binding": "Its N is bonded to 1 Mo of the surface. It donates 1 hydrogen bond.", "bonds_to_the_surface": {"adsorbate N (which had bonds to 2 C and 1 H) to surface Mo (which had 1 O among its neighbours)": {"ang": [2.38], "bond_index_ICOBI": [0.32]}}, "hydrogen_bonds_ang": [{"adsorbate N–H···O": 2.23}], "height_of_its_lowest_N_over_the_outermost_O_ang": 1.26, "its_most_changed_bonds_free_and_adsorbed_ang": {"C–N": [[1.452, 1.481], [1.452, 1.477]]}, "angles_free_and_adsorbed_deg": {"at its bonded N": [[109.4, 109.4, 112.1], [106.1, 107.6, 109.5]]}, "largest_move_in_the_slab_but_for_H_ang": {"Mo": 0.21}, "shortest_distance_to_its_periodic_images_ang": 6.74}, "parts_of_the_energy_eV": {"straining_the_slab": 0.26, "straining_the_adsorbate": 0.05, "joining_the_two_in_those_shapes": -1.73}, "rVV10's_term_within_the_whole_eV": -0.39, "bader_charges_e": {"net_on_the_adsorbate's_atoms": 0.12, "at_its_closest_bonds_before_and_after": {"adsorbate N (which had bonds to 2 C and 1 H)": [-1.03, -1.08], "surface Mo (which had 1 O among its neighbours)": [0.37, 0.57]}}, "dipole_of_the_free_adsorbate_debye": 0.97, "work_function_clean_and_covered_eV": [5.17, 4.21], "d_band_centre_of_the_clean_site_from_the_fermi_level_eV": {"Mo": -0.37}, "other_relaxed_structures": [{"binding": "Its N is bonded to 1 Mo of the surface.", "closest_bonds": ["adsorbate N (which had bonds to 2 C and 1 H) to surface Mo (which had 1 O among its neighbours), 2.37 Å"], "energy_from_the_same_zero_eV": -1.42}, {"binding": "Its H is near enough to the surface's Mo for a long or partial bond.", "closest_bonds": ["adsorbate H (which had bonds to 1 C) to surface Mo (which had 1 O among its neighbours), 2.31 Å"], "energy_from_the_same_zero_eV": -0.7}], "structure": {"about": "In Å, from the slab's nearest atom, with z along the outward normal.", "cell_ang": [[10.891, 0.0, 0.0], [-3.63, 10.268, 0.0], [0.0, 0.0, 29.0]], "adsorbate": ["C 2.24 2.89 1.92", "N 2.35 1.58 1.26", "C 3.24 0.70 2.06", "H 1.48 3.50 1.40", "H 1.93 2.77 2.96", "H 3.20 3.40 1.87", "H 1.43 1.14 1.28", "H 3.20 -0.32 1.67", "H 2.92 0.70 3.11", "H 4.26 1.07 1.99"], "nearest_atoms_of_the_slab": ["O 0.00 0.00 0.00", "Mo 3.08 1.67 -1.00", "O 4.61 2.61 0.04", "O 5.45 0.00 -0.01", "O 3.62 5.13 -0.02", "Mo 0.47 1.62 -1.18", "Mo 2.19 4.31 -1.22", "O -0.91 2.56 -0.02", "Mo 4.00 -0.81 -1.21", "Mo 1.40 -0.96 -1.15", "Mo -0.40 4.19 -1.14", "Mo 5.94 1.63 -1.14", "Mo 5.04 4.19 -1.14", "O 0.89 -2.58 -0.01"]}}, "as_the_other_functionals_relaxed_it": {"rev-vdW-DF2": {"lattice_longer_by_percent": 0.1, "bond_from_its_N_to_Mo_ang": 2.38}, "vdW-DF2": {"lattice_longer_by_percent": 2.7, "binding": "Its N is bonded to 1 Mo of the surface.", "bond_from_its_N_to_Mo_ang": 2.49}}, "orbital_levels_from_the_vacuum_eV": {"about": "An empty level within 1.2 eV of the vacuum is left out.", "r²SCAN+rVV10": {"free_adsorbate": {"highest_filled": -5.28}}}, "runs_below": "They are those on the slab with its adsorbate, and any that ran out of memory. The references' had like inputs, and are left out with their warnings. The first steps were stopped after six on purpose, which the DFT code can call a failure.", "run_times": ["relaxations with a learned potential, and not DFT (82 atoms): 27 s on one shared H100.", "search for poses with the learned potential PET-MAD-S 1.6.0 and D3 (82 atoms): 918 s on 16 vCPUs (Intel Xeon).", "r²SCAN+rVV10 first steps from several poses in the DFT code, 3 runs (82 atoms): 1,557 to 2,659 s each on 8 vCPUs (AMD EPYC).", "r²SCAN+rVV10 relaxation, 4 runs (82 atoms): 496 to 1,164 s each on 8 vCPUs (AMD EPYC).", "r²SCAN+rVV10 single point, 3 runs (82 atoms): 316 to 549 s each on 16 vCPUs (AMD EPYC).", "run in the DFT code that needed more memory, 2 runs: 147 to 353 s each on 8 vCPUs (AMD EPYC).", "rev-vdW-DF2 relaxation (82 atoms): 686 s on 8 vCPUs (AMD EPYC).", "rev-vdW-DF2 single point (82 atoms): 88 s on 16 vCPUs (AMD EPYC).", "vdW-DF2 relaxation (82 atoms): 669 s on 16 vCPUs (AMD EPYC).", "vdW-DF2 single point (82 atoms): 123 s on 16 vCPUs (Intel Xeon)."]}